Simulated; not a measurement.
{"material": "amorphous Si₇₁Ca₂₉ oxynitride with 66% N", "nominal_atomic_percent": {"Ca": 12.69, "N": 37.12, "O": 19.13, "Si": 31.06}, "how_its_cells_were_made": "The learned potential PET-MAD-S 1.6 cooled 6 melts of about 100 atoms (starting temperature 3400 to 4100 K) at 74 to 91 K/ps, with its pressure corrected to DFT's, to 45% of their starting temperature, and then to 300 K in a few ps. VASP, in r²SCAN+rVV10 without spin, then relaxed each glass's atoms and volume at 0 K. Springs kept the hot anions from pairing. So fast a quench leaves more disorder than a real glass has, and the composition may really crystallise or unmix.", "cells": 6, "density": {"method": "The volume that VASP's r²SCAN+rVV10 gave after the learned potential's quench.", "known_error": "It was 4% from the measured density (root mean square) in 45 oxide glasses and dense films.", "g_per_cm3": 2.92}, "thermal_conductivity": {"method": "Calculated by the harmonic theory of Allen and Feldman, in r²SCAN+rVV10 without spin, by our plane-wave PAW DFT code. That relaxed each cell's atoms again at its volume, to 0.003 eV/Å, and found its force constants by perturbation theory, at 500 eV and Γ. They were interpolated to 4×4×4 wavevectors, with the long-ranged forces of the Born charges. A mode's diffusivity sums its couplings to the others by the heat flux, and we gave that sum's delta function a Gaussian's standard deviation of 1.5 to 1.6 meV, which is four spacings of the lower half of the modes. The modes have Bose–Einstein statistics, and the structure is frozen at every temperature. Anharmonicity, the long free paths of sound waves, any electrons' heat and a film's interfaces are left out.", "known_error": "It usually reads low, and it failed its check on films. For about 55 bulk oxide glasses at room temperature, it gave a median 0.8 of the measured value, and 0.65 to 1.1 for eight in ten. About a quarter of those were measured as diffusivities, which we multiplied by our own heat capacities. For 19 oxide and nitride films the median was 0.8 too, but that range was 0.5 to 1.6, and it predicted the changes between one laboratory's films no better than assuming none. In–Zn and In–Ga–Zn oxides read 0.45 to 0.75, and no oxide of Hf or Zr could be checked. Other temperatures are nearly unchecked, and the cold values can be much lower still, as Si₃N₄'s was at 100 K.", "numerical_tests": "In tests on three to fourteen oxide cells each, other k-points, a higher cutoff or HSE06 moved the value at 300 K by under 2%. Twice the atoms moved Al₂O₃'s by 2%, and SiO₂'s by −1 ± 8%. VASP's force constants, with our own sum, agreed within 3% in two cells.", "at_300_k_w_per_m_k": 0.987, "its_standard_error_over_the_cells": 0.02, "by_cell_at_300_k_w_per_m_k": {"1": 0.947, "2": 0.967, "3": 1.08, "4": 1.01, "5": 0.926, "6": 0.996}, "thermal_diffusivity_at_300_k_mm2_per_s": 0.484, "by_temperature_w_per_m_k": {"100 K": 0.433, "150 K": 0.642, "200 K": 0.794, "250 K": 0.904, "300 K": 0.987, "400 K": 1.1, "500 K": 1.16, "600 K": 1.21}}, "minimum_thermal_conductivity": {"method": "Cahill and Pohl's formula, for comparison, with the speeds of sound from Voigt's averages of VASP's r²SCAN+rVV10 elastic constants. For those a learned potential proposed how the ions follow a strain.", "known_error": "For about 75 oxides and nitrides, the value at 300 K was a median 1.0 times the measured one, and 0.7 to 1.6 for eight in ten. Such cells' Young's moduli average about a fifth under the measured ones, so the speeds are probably a tenth low.", "longitudinal_and_transverse_speeds_km_per_s": [7.65, 4.35], "at_300_k_w_per_m_k": 1.3, "at_high_temperature_w_per_m_k": 1.7}, "thermodynamics": {"method": "Our harmonic sums over the same r²SCAN+rVV10 modes of our DFT code, at constant volume.", "known_error": "They weren't checked against measurements. They leave out anharmonicity, expansion, the glass transition and the configurational entropy.", "heat_capacity_j_per_g_k": {"100 K": 0.227, "150 K": 0.376, "200 K": 0.504, "250 K": 0.611, "300 K": 0.699, "400 K": 0.828, "500 K": 0.911, "600 K": 0.967}, "vibrational_entropy_at_300_k_j_per_k_and_mole_of_atoms": 13.6, "zero_point_energy_mev_per_atom": 97.2}, "vibrations": {"method": "Our sums over the same harmonic r²SCAN+rVV10 modes and Allen–Feldman diffusivities of our DFT code, with the cells pooled. A participation ratio is 1 where all atoms share a mode's energy equally.", "known_error": "They weren't checked against measurements. In four cells of various glasses, VASP's wavenumbers agreed within about 5 cm⁻¹ (root mean square). So small a cell describes the lowest band poorly, and overstates a localised mode's participation ratio.", "columns": ["per cent of the modes", "their mean diffusivity in mm²/s", "per cent of the conductivity at 300 K", "their mean participation ratio at Γ", "per cent of the infrared intensity at Γ, by the Born charges of every cell"], "by_wavenumber_per_cm": {"0 to 100": [3.6, 1.001, 11.8, 0.16, 0.7], "100 to 200": [12.5, 0.637, 25.3, 0.28, 2.6], "200 to 300": [13.4, 0.569, 22.6, 0.42, 3.4], "300 to 400": [13.2, 0.487, 17.1, 0.47, 4.1], "400 to 500": [12.0, 0.396, 11.0, 0.43, 8.3], "500 to 600": [8.0, 0.291, 4.5, 0.36, 5.6], "600 to 700": [7.0, 0.205, 2.3, 0.29, 6.1], "700 to 800": [7.7, 0.214, 2.1, 0.27, 15.4], "800 to 900": [7.7, 0.198, 1.5, 0.22, 18.9], "900 to 1000": [6.1, 0.204, 0.9, 0.16, 16.5], "1000 to 1100": [5.9, 0.223, 0.7, 0.13, 12.7], "1100 to 1200": [2.6, 0.183, 0.2, 0.07, 4.4], "1200 to 1300": [0.5, 0.074, 0.0, 0.03, 1.2]}}, "dielectric_response": {"method": "Perturbation theory in r²SCAN+rVV10 by our DFT code, on a shifted 2×2×2 mesh, with the ions' part from the harmonic modes at Γ. One soft mode can dominate that part in a cell, so these are medians over every cell.", "known_error": "These weren't themselves checked against measurements. In 356 oxide cells both constants were a median 2% above those of a method in VASP, whose static constant erred by about 25% against measured oxides. That one was 1.6 to 1.8 times too high for five of nine films with much La or Zr, and only 0.4 to 0.6 of the four highest measured constants, those of Nb₂O₅, SrTa₂O₆, LaLuO₃ and a bismuth borate.", "electronic_dielectric_constant": 3.55, "static_dielectric_constant": 10.4, "mean_born_charges_e": {"Ca": 2.42, "N": -2.36, "O": -2.02, "Si": 3.07}}, "run_times": ["r²SCAN+rVV10 relaxation, perturbation theory with a field and Allen–Feldman sums in our DFT code, 6 runs (96 to 103 atoms): 361 to 457 s each on 16 vCPUs (AMD EPYC)."]}